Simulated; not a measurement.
{"formula": "PdSeS", "space_group": "C2/m", "property": "electric field gradients and quadrupole couplings", "method": {"name": "r²SCAN", "program": "dft", "known_error": "In our tests on 74 crystals, 83 quadrupole couplings of various elements lay typically 10% from the measured ones, and within 25% four times in five, though small ones can be far off."}, "notes": ["The gradients are for atoms at rest. Vzz is the tensor's principal value of largest size. A coupling is the size of eQVzz/h, for the isotope's tabulated quadrupole moment Q (Stone, IAEA, INDC(NDS)-0833, 2021)."], "caution": "Some of these results are doubtful; see the notes after them.", "structure": {"cell": {"a": 7.747, "b": 3.562, "c": 9.014, "beta": 97.58}, "sites": [["Pd", "4i", 0.0026, 0, 0.261], ["Se", "4i", 0.3891, 0, 0.8911], ["S", "4i", 0.4083, 0, 0.4039]], "relaxed_in": "r²SCAN", "starting_structure": "a calculated one from the Alexandria database"}, "values": {"sites": {"Pd": {"Vzz_1e21_V_per_m2": null}, "Se": {"Vzz_1e21_V_per_m2": 36.0, "asymmetry": 0.05}, "S": {"Vzz_1e21_V_per_m2": 18.5, "asymmetry": 0.21, "Vzz_axis": "towards a neighbouring S", "isotope": "33S", "quadrupole_coupling_size_MHz": 31.0, "highest_NQR_line_MHz": 15.6}}}, "ground_state": {"method": "r²SCAN", "program": "dft", "energy_above_hull_meV_per_atom": 49, "magnetic_order": "none"}, "notes_on_the_results": {"notes": ["In 10²¹ V/m², Vzz comes out as +1.77 (asymmetry 0.31) at Pd. That isn't given as a value, since it's what is left of large parts that cancel, on which our codes have disagreed.", "By Löwdin's projections, S's p orbital along the axis of Vzz holds 1.09 electrons, and the two across it 1.60 each on average. These counts move charge from anions to cations, so they compare only between sites with like neighbours, and to about 0.03 electron. In our tests such counts followed large changes of a gradient, but not always those of about 10%.", "At Se, a coarser mesh of k-points may change the gradient by up to a quarter, or by 0.04 × 10²¹ V/m² where it is small.", "The remaining notes are on the crystal's structure and ground state.", "Another structure of this formula, one from the Materials Project in space group P2_12_12_1, lies 40 meV per atom below the crystal.", "The ground state's bands, in r²SCAN, touch or overlap only slightly, and that functional can close a real gap."]}, "run_times": {"this_property": ["r²SCAN single point with electric field gradients, 2 runs (6 atoms): 14 s (1,620 k-points) and 28 s (3,630 k-points) on 16 vCPUs (Intel Xeon).", "r²SCAN single point (6 atoms, 784 k-points): 47 s on 4 vCPUs (Intel Xeon).", "Together these used 14 vCPU-minutes."]}}